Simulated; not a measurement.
{"formula": "ZnS2O7", "space_group": "P-1", "property": "Seebeck coefficient against doping and temperature", "of": {"carriers": "electrons"}, "method": {"name": "Boltzmann equation at a constant relaxation time, on r²SCAN's bands with spin–orbit coupling", "program": "The DFT code and BoltzTraP2 26.3.1", "known_error": "In our only tests with gaps over 1 eV in r²SCAN, on three oxides and TiCoSb, whose gaps reach 2.2 eV, it fell short of all 14 measured coefficients, typically by a third. Our checks add no k-points between the lines that a note describes, so a value can occasionally be off by several times what they show, above all where many bands cross near an edge, as in a supercell."}, "notes": ["Each mass is that of one parabolic band with as many electrons and the same conductivity or Seebeck coefficient.", "The values without an axis are for grains of all orientations side by side. In so low a symmetry the axes are the conductivity's principal ones, which are found anew at each doping and temperature.", "While one sign of carrier conducts, the coefficient depends on how the relaxation time changes with energy, and not on its length. The second set of values has scattering in proportion to the density of states, which in doped crystals missed measurements by more, nearly always falling short, and sometimes had the wrong sign.", "The highest power factor is sought among the dopings of 10¹⁷ to 10²¹ per cm³ that give the coefficient the carriers' own sign, and leave the Fermi level within 0.5 eV of the gap.", "Doping only moves the Fermi level in the static crystal's bands, which is crude at 10²¹ per cm³. Phonon drag and polarons are left out, and whether the crystal can be so doped or so heated isn't calculated.", "The remaining notes are on the crystal's structure and ground state.", "The gap in r²SCAN is typically 20 to 30% too narrow, by our tests."], "caution": "Some of these results are doubtful; see the notes after them.", "structure": {"cell": {"a": 4.872, "b": 7.019, "c": 8.162, "alpha": 93.37, "beta": 94.23, "gamma": 107.41}, "sites": [["Zn", "1a", 0, 0, 0], ["Zn", "1h", 0.5, 0.5, 0.5], ["S", "2i", 0.0259, 0.6528, 0.2732], ["S", "2i", 0.3626, 0.7445, 0.8147], ["O", "2i", 0.0977, 0.8241, 0.1778], ["O", "2i", 0.1425, 0.8444, 0.8191], ["O", "2i", 0.1228, 0.3228, 0.5833], ["O", "2i", 0.2654, 0.5736, 0.3048], ["O", "2i", 0.2092, 0.5135, 0.8567], ["O", "2i", 0.4131, 0.1934, 0.0498], ["O", "2i", 0.4609, 0.7342, 0.6521]], "relaxed_in": "r²SCAN", "starting_structure": "a guess, made by putting other elements into another crystal's structure, and relaxing or resizing it with learned potentials"}, "values": {"net_doping_per_cm3": [1e+18, 1e+19, 1e+20, 1e+21], "seebeck_coefficient_microvolt_per_K": {"300 K": [-418, -226, -76, null], "600 K": [-508, -312, -135, null], "900 K": [-562, -364, -178, null]}, "seebeck_coefficient_with_scattering_by_density_of_states_microvolt_per_K": {"300 K": [-373, -185, -50, null], "600 K": [-461, -266, -97, null], "900 K": [-512, -315, -133, null]}, "seebeck_coefficient_by_axis_microvolt_per_K": {"best conducting": {"300 K": [-418, -226, -76, null], "600 K": [-508, -312, -135, null], "900 K": [-562, -365, -178, null]}, "second": {"300 K": [-418, -226, -76, null], "600 K": [-509, -313, -136, null], "900 K": [-563, -366, -179, null]}, "third": {"300 K": [-418, -226, -76, null], "600 K": [-508, -312, -134, null], "900 K": [-560, -363, -177, null]}}, "conductivity_over_relaxation_time_1e18_per_ohm_m_s": {"300 K": [0.05, 0.5, 4.8, null], "600 K": [0.048, 0.48, 4.7, null], "900 K": [0.047, 0.47, 4.6, null]}, "conductivity_over_relaxation_time_by_axis_1e18_per_ohm_m_s": {"best conducting": {"300 K": [0.053, 0.52, 5.0, null], "600 K": [0.051, 0.51, 4.9, null], "900 K": [0.049, 0.49, 4.8, null]}, "second": {"300 K": [0.049, 0.49, 4.8, null], "600 K": [0.048, 0.48, 4.7, null], "900 K": [0.047, 0.47, 4.6, null]}, "third": {"300 K": [0.047, 0.47, 4.5, null], "600 K": [0.046, 0.46, 4.4, null], "900 K": [0.044, 0.44, 4.3, null]}}, "fermi_level_above_the_conduction_band_bottom_eV": {"300 K": [-0.06, 0.01, 0.13, null], "600 K": [-0.18, -0.05, 0.12, null], "900 K": [-0.31, -0.13, 0.09, null]}, "conductivity_mass_in_electron_masses": {"300 K": [0.57, 0.57, 0.59, null], "600 K": [0.58, 0.58, 0.6, null], "900 K": [0.6, 0.6, 0.62, null]}, "seebeck_mass_in_electron_masses": {"300 K": [0.56, 0.56, 0.57, null], "600 K": [0.56, 0.56, 0.57, null], "900 K": [0.57, 0.57, 0.57, null]}, "highest_power_factor_over_relaxation_time_1e10_W_per_m_K2_s": {"300 K": 3.1, "600 K": 8.5, "900 K": 15}, "doping_at_that_power_factor_per_cm3": {"300 K": 4e+19, "600 K": 1e+20, "900 K": 2e+20}, "seebeck_coefficient_at_that_power_factor_microvolt_per_K": {"300 K": -129, "600 K": -135, "900 K": -138}, "gap_of_these_bands_eV": 5.64}, "ground_state": {"method": "r²SCAN", "program": "dft", "energy_above_hull_meV_per_atom": 0, "magnetic_order": "none"}, "notes_on_the_results": {"notes": ["The bands have a gap of 5.64 eV, against a gap of 5.64 eV without spin–orbit coupling.", "Within 0.3 eV of their bottom, the conduction bands have minima at Γ (one valley).", "The sums count the calculated bands' states within 1.2 eV of the band edges, with BoltzTraP2's limit on the Fermi function's argument (fd._FD_XMAX) set to 60. For the second set, our script finds the mean squared velocity at each energy in bins of 0.005 meV, on up to eight randomly shifted k-meshes.", "BoltzTraP2 interpolated the bands from 891 k-points that symmetry leaves distinct, and misses further points near the edges by about 1 meV. The crystal's lattice planes lie up to 8.1 Å apart, so each k-point near a band edge was put on a line of 16 across the zone, at right angles to those planes. As a check, the sums were repeated with lines of half as many, and with a Fourier series that is smoother from one line to the next, each time with other random shifts. That changes the given tables of Seebeck coefficients and conductivities by 1% or less, with a coefficient's size taken as at least 86 μV/K and at most 500.", "A null Seebeck coefficient at one doping is where the Fermi level would lie over 0.5 eV beyond the gap, which wasn't calculated."]}, "run_times": {"this_property": ["r²SCAN+SOC single point with band energies, 3 runs (20 atoms, 40 k-points): from 27 s (bands at 43 k-points) to 67 s (bands at 169 k-points) on 16 vCPUs (AMD EPYC), summing to 2.1 min.", "r²SCAN+SOC single point with band energies, 3 runs (20 atoms, 40 k-points): from 2.8 min to 3.4 min (both of those: bands at 212 k-points) on 16 vCPUs (Intel Xeon), summing to 9.3 min.", "BoltzTraP2, band interpolation and Boltzmann transport, 3 runs (20 atoms, 12 bands): from 15 s (523 irreducible k-points) to 22 s (891 irreducible k-points) on 4 vCPUs (AMD EPYC), summing to 57 s.", "BoltzTraP2, band interpolation and search for valleys (20 atoms, 12 bands, 262 irreducible k-points): 3 s on 4 vCPUs (AMD EPYC).", "Together these used 3.1 vCPU-hours."]}}